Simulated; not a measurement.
{"formula": "GaVO4", "space_group": "C2/m", "property": "lattice thermal conductivity", "of": {"temperature_K": 300}, "method": {"name": "the phonons' Boltzmann equation with three-phonon, four-phonon and isotope scattering, and wave-like tunnelling between branches, on forces from r²SCAN", "program": "The DFT code, phono3py 4.13 and FourPhonon 1.3, with our own scripts for the force constants", "known_error": "In our test of r²SCAN near 300 K on 7 crystals with such strongly damped phonons, it was typically a factor of 1.4 from the measured value, and mostly too low."}, "notes": ["The crystal is taken as perfectly ordered, and any mixing of its elements on one kind of site, as in a solid solution, would usually lower the conductivity, and greatly if their masses differ widely.", "The conductivity is a mean over directions, for the perfect lattice as it is at 0 K, whether or not that survives to this temperature.", "The force constants were fitted to the forces in 118 randomly displaced supercells, with Born charges found by perturbation theory with r²SCAN.", "The strongest bonds set the cubic forces' share, which says little of a loosely held atom.", "The carriers' medians are weighted by the heat that each mode carries, and that of the free path needn't be the product of the other two. These medians follow whichever modes still carry the heat, so more scattering can raise them.", "Branches are counted from the lowest at each wavevector.", "The phonons' mesh has 910 wavevectors, and a listed mode's share of the heat is that of all its equivalent wavevectors together. The modes nearest Γ also stand for the longer waves that the mesh misses, so their shares, and those of the lowest frequencies, depend on the mesh.", "Tunnelling between branches is in the conductivity, and is left out of the shares of the heat and of the medians.", "The grains' walls are taken to scatter every phonon. The values by axis within one grain have the bulk crystal's tunnelling.", "An element's sites are numbered in the order in which the structure lists them.", "Wavevectors q are in the reciprocal axes of the conventional cell.", "The remaining notes are on the crystal's structure and ground state.", "In our tests on thirteen oxides of pentavalent V, the gap in r²SCAN was from 13% narrower than the measured one to 30% wider, and more often wider."], "caution": "Some of these results are doubtful; see the notes after them.", "values": {"conductivity_W_per_m_K": 5.2, "conductivity_by_axis_W_per_m_K": {"a": 4.4, "b": 7.3, "c": 4.0}, "isotopically_pure_conductivity_W_per_m_K": 5.2, "conductivity_in_100_nm_grains_W_per_m_K": 3.7, "conductivity_by_axis_within_one_100_nm_grain_W_per_m_K": {"a": 2.9, "b": 5.8, "c": 2.5}, "frequency_below_which_heat_is_carried_in_100_nm_grains_cm-1": {"50%": 121, "90%": 480}, "percent_of_heat_by_the_lowest_three_branches_in_100_nm_grains": 50, "lattice_thermal_diffusivity_mm2_per_s": 2.0, "isochoric_heat_capacity_MJ_per_m3_K": 2.67, "heat_carriers": {"median_free_path_nm": 21, "median_speed_km_per_s": 3.6, "median_lifetime_ps": 4.7, "percent_of_heat_capacity_that_carries_half_the_heat": 0.59}, "frequency_below_which_heat_is_carried_cm-1": {"50%": 71, "90%": 372}, "percent_of_heat_by_frequency_cm-1": {"0 to 100": 63, "100 to 200": 17, "200 to 300": 6, "300 to 400": 5, "400 to 500": 2, "500 to 600": 2, "over 600": 5}, "percent_of_heat_by_branch": {"1": 23, "2": 31, "3": 12, "4": 2, "5": 2, "6": 3, "7 to 36": 27}, "modes_that_carry_the_most_heat": [{"branch": 2, "at": "q = (1/5, 0, 0)", "equivalent_wavevectors": 2, "frequency_cm-1": 23, "speed_km_per_s": 3.8, "lifetime_ps": 180, "percent_of_heat": 5.7}, {"branch": 1, "at": "q = (0, 1/13, 0)", "equivalent_wavevectors": 2, "frequency_cm-1": 25, "speed_km_per_s": 3.6, "lifetime_ps": 120, "percent_of_heat": 4.5}, {"branch": 2, "at": "q = (0, 0, 1/7)", "equivalent_wavevectors": 2, "frequency_cm-1": 29, "speed_km_per_s": 3.6, "lifetime_ps": 97, "percent_of_heat": 3.8}, {"branch": 2, "at": "q = (0, 1/13, 0)", "equivalent_wavevectors": 2, "frequency_cm-1": 27, "speed_km_per_s": 3.9, "lifetime_ps": 69, "percent_of_heat": 3.1}, {"branch": 1, "at": "q = (0, 0, 1/7)", "equivalent_wavevectors": 2, "frequency_cm-1": 27, "speed_km_per_s": 3.5, "lifetime_ps": 88, "percent_of_heat": 3.1}, {"branch": 1, "at": "q = (0, 1/13, 1/7)", "equivalent_wavevectors": 4, "frequency_cm-1": 38, "speed_km_per_s": 3.8, "lifetime_ps": 39, "percent_of_heat": 2.7}, {"branch": 2, "at": "q = (1/5, 0, −1/7)", "equivalent_wavevectors": 2, "frequency_cm-1": 31, "speed_km_per_s": 3.7, "lifetime_ps": 61, "percent_of_heat": 2.4}, {"branch": 2, "at": "q = (1/5, 0, 1/7)", "equivalent_wavevectors": 2, "frequency_cm-1": 42, "speed_km_per_s": 3.6, "lifetime_ps": 63, "percent_of_heat": 1.7}], "heat_capacity_weighted_anharmonic_linewidth_percent_of_frequency": 4.3, "cubic_forces_at_classical_thermal_displacements_percent_of_harmonic": 13, "four_phonon_percent_of_heat_carrying_phonons_scattering": 11, "tunnelling_percent_of_conductivity": 13}, "structure": {"cell": {"a": 12.028, "b": 3.615, "c": 6.548, "beta": 107.58}, "sites": [["Ga", "4i", 0.1991, 0, 0.3076], ["V", "4i", 0.0996, 0, 0.7348], ["O", "4i", 0.0488, 0, 0.3491], ["O", "4i", 0.1366, 0, 0.9978], ["O", "4i", 0.2557, 0, 0.6515], ["O", "4i", 0.3712, 0, 0.3046]], "relaxed_in": "r²SCAN", "starting_structure": "a calculated one from the Alexandria database"}, "ground_state": {"method": "r²SCAN", "program": "dft", "energy_above_hull_meV_per_atom": 24, "magnetic_order": "none"}, "notes_on_the_results": {"notes": ["The conductivity would be 12% higher without four-phonon scattering, and 1% lower in the relaxation-time approximation.", "Our own correction for the longest sound waves, which phono3py's mesh samples poorly, gives 13% of the conductivity.", "Tunnelling isn't calculated again for the mean values without four-phonon scattering, with one isotope of each element and in grains, but is held at 0.71 W/(m K).", "By the fitted force constants, the lowest optical mode at Γ is 108 cm⁻¹, moving the atoms mostly along b, with 88% of its kinetic energy on V; and the lowest mode of the waves that double the cell, at q = (0, 0, 1/2), is 70 cm⁻¹, moving the atoms mostly along a, with 46% of its kinetic energy on Ga, 28% on O (12% on O1) and 26% on V.", "At 300 K its phonons are strongly damped. Heat then also shifts their frequencies, which is left out, and can change the value by a third or more.", "A separate calculation of its harmonic spectrum, by frozen waves, found no imaginary mode at its own wavevectors.", "The remaining notes are on the crystal's structure and ground state.", "The crystal lies 24 meV per atom above another structure of this formula, one built by analogy with a form of InVO₄, in space group Cmcm."]}, "run_times": {"this_property": ["Drawing of randomly displaced supercells: 2 s on 4 vCPUs (AMD EPYC).", "r²SCAN single point, 88 runs: from 13 s (48 atoms, 4 k-points) to 31 s (48 atoms, 2×2×2 k-mesh) on 4 vCPUs (AMD EPYC), summing to 32 min.", "r²SCAN single point, 34 runs (60 atoms): from 9 s to 14 s (both of those: 2×2×2 k-mesh) on 16 vCPUs (AMD EPYC), summing to 7.0 min.", "r²SCAN DFPT permittivity and Born charges with their ground state (12 atoms, 108 k-points, further k-points of its own for the field's response): 12 s on 16 vCPUs (AMD EPYC).", "phono3py and FourPhonon, phonon Boltzmann transport with three-phonon scattering and randomly sampled four-phonon processes, after a fit of force constants to given forces (12 atoms, 910 three-phonon q-points): 7.3 min on 16 vCPUs (AMD EPYC).", "Together these used 6.0 vCPU-hours."]}}